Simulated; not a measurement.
{"formula": "Ba2GaAsP", "space_group": "Pmmn", "property": "optical response and colour of a metal", "method": {"name": "r²SCAN+rVV10", "program": "dft", "known_error": "In our tests on 21 metals, its reflectance near 633 nm missed the measured one by 4 percentage points in the median, but by 19 to 28 in copper, TiN and AuAl₂, and in an earlier test by 38 in VN."}, "notes": ["The spectrum is that of independent particles, without local fields or spin–orbit coupling. The free electrons' damping isn't calculated, but taken as 0.1 eV. The transitions between bands are smeared by 0.1 eV, and their lifetimes, which would smooth peaks and dips, are left out.", "A reflectance is a flat surface's at normal incidence, and the colour is that of its mirror reflection in daylight. They and ε are means over polarisations. The film is free-standing and has that mean ε, and the sunlight is AM1.5G. The sphere is far smaller than the wavelength, and a value for a range is a mean over photon energy. The dip is the lowest clear local minimum from 390 to 750 nm, and its place is only rough.", "The lowest plasmon is taken as the first energy at which ε₁ rises through zero with an ε₂ under 2, or under 5 if that zero is sharp. The strongest peak of energy loss can lie far higher. Over 8 eV ε₁ often grazes zero, so the plasmon can be many eV wide, and another zero could have counted. Its energy hasn't been tested against measurement."], "values": {"unscreened_plasma_energy_of_free_electrons_eV": 3.38, "least_unscreened_plasma_energy_over_polarisations_eV": 1.23, "polarisation_of_plasmon_and_onset": "along a", "lowest_plasmon_eV": 10.49, "interband_onset_eV": 0.67, "reflectance_percent": {"450 nm": 32, "550 nm": 31, "633 nm": 29, "650 nm": 29}, "permittivity_at_633_nm": {"ε1": 7.2, "ε2": 5.0}, "dip_in_reflectance": {"wavelength_nm": 590, "reflectance_percent": 29}, "interband_ε2": {"0.5 eV": 1.1, "0.75 eV": 3.0, "1 eV": 2.7, "1.25 eV": 3.2, "1.5 eV": 3.3, "2 eV": 5.0, "3 eV": 7.4, "5 eV": 7.0}, "colour_CIELAB": {"L*": 62, "a*": -3, "b*": -2, "C*": 3}, "sunlight_absorbed_by_an_opaque_piece_percent": 64, "daylight_through_a_10_nm_film_percent": 51, "width_of_hyperbolic_range_eV": 0.95, "absorption_of_a_small_sphere_in_water_um2_per_um3": {"400 to 700 nm": 14, "700 to 1350 nm": 8.3}, "mean_interband_ε2_from_800_to_2500_nm": 2.8}, "structure": {"origin_choice": 2, "cell": {"a": 4.424, "b": 8.63, "c": 7.924}, "sites": [["Ba", "4e", 0.25, 0.0145, 0.2351], ["Ga", "2a", 0.25, 0.25, 0.5873], ["As", "2a", 0.25, 0.25, 0.8909], ["P", "2b", 0.25, 0.75, 0.5463]], "relaxed_in": "r²SCAN+rVV10", "starting_structure": "a calculated one from the Alexandria database"}, "ground_state": {"method": "r²SCAN+rVV10", "program": "dft", "energy_above_hull_meV_per_atom": 94, "magnetic_order": "none"}, "notes_on_the_results": {"notes": ["The free electrons' plasma energy is 3.38 eV (5.4 along a, 2.0 along b and 1.2 along c). The plasmon is given for light polarised along a, where the crystal conducts best. That polarisation's ε₁ first rises through zero at 1.86 eV, but with an ε₂ of 4.8 that is too damped to count as a plasmon. With such a loss a zero counts only if its width is under a fifth of its energy, and this one's width is 0.97 eV. The lowest zero that is sharp, or has little loss, is the plasmon at 10.49 eV.", "Up to 8 eV, the mean ε₂ of the transitions between bands has a local peak of 9.0 at 3.8 eV. For light polarised along a, the ε₂ of the transitions between bands first reaches 1 at 0.67 eV. A clear window, in which it stays under 1 just above the plasmon, is looked for only where the plasmon lies under 5 eV.", "At 633 nm, by axis, ε is 0.86 + 5.0i along a, 7.0 + 3.3i along b and 14 + 6.8i along c. Depending on the polarisation, it reflects 28% along a, 23% along b and 36% along c, a contrast of 13 points.", "Between 0.5 and 5 eV, a small sphere of it in water absorbs with its most prominent peak at 1.65 eV, where its cross-section for each volume is 14 μm² per μm³ and ε is −2.5 + 4.8i for the polarisation that absorbs most. By 5 eV that cross-section has risen further, to 51. The sphere's plasmon needs ε₁ near −3.5 and a small ε₂.", "From 0.45 eV to 1.40 eV the crystal is hyperbolic: ε₁ is negative for one polarisation and positive for another, and in both larger in size than ε₂. The loss matters least at 0.78 eV, where ε is −36 + 7.3i along a, 3.7 + 7.3i along b and 8.6 + 1.8i along c. Its lower end is set by the positive ε₁, and just beyond it ε is 3.7 + 3.8i along c. Its upper end is set by the negative ε₁, and just beyond it ε is −5.9 + 5.9i along a."]}, "run_times": {"this_property": ["r²SCAN+rVV10 single point with independent-particle optics (10 atoms, 224 k-points, 112-point k-mesh for the optics, 156 bands, k·p interpolation between the k-points): 34 s on 16 vCPUs (AMD EPYC)."]}}